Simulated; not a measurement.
{"formula": "Y2Cu2Se", "space_group": "R-3m", "property": "relaxed structure and formation energy", "method": {"name": "r²SCAN", "program": "dft", "known_error": "On compounds other than oxides and halides in our tests, it missed measured formation enthalpies by 0.06 eV per atom and volumes by 1.6% on average. Its competing phases and elements may have used any of our builds. Put on one zero, their energies agreed within 0.13 meV per atom in nine of ten, but about one magnetic run in fifty ended in another state."}, "notes": ["A learned potential took the relaxation's first steps, and DFT finished it. No distortion of lower symmetry was looked for, except any that an order of spins or orbitals brings, so the crystal may be unstable against one.", "The hull is built from a list of measured and predicted phases of these elements, in the same method. Most of those were relaxed by a learned potential and then loosely by DFT, which in a few left the potential's cell as it was.", "In our tests the cohesive energies of 22 transition metals missed by 0.4 eV per atom on average, and a compound carries its elements' errors in proportion.", "The states at the Fermi level are averaged over about 0.1 eV.", "The formation energy is relative to hcp Y (ferromagnetic in r²SCAN, unlike the real metal; the moments lower that metal by about 40 meV per Y atom), fcc Cu and trigonal Se.", "Our list of phases has no other structure of this formula, so none was compared."], "structure": {"cell": {"a": 4.045, "c": 22.345}, "sites": [["Y", "6c", 0, 0, 0.4154], ["Cu", "6c", 0, 0, 0.1693], ["Se", "3a", 0, 0, 0]], "relaxed_in": "r²SCAN", "before_relaxation": {"source": "a calculated one from the Alexandria database", "space_group": "R-3m", "cell": {"a": 4.096, "c": 22.058}, "sites": [["Y", "6c", 0, 0, 0.4146], ["Cu", "6c", 0, 0, 0.1687], ["Se", "3a", 0, 0, 0]]}}, "values": {"formation_energy_eV_per_atom": -0.952, "energy_above_hull_meV_per_atom": 18, "cohesive_energy_eV_per_atom": 4.66, "band_gap_eV": 0.0, "states_at_fermi_level_per_eV_per_atom": 0.56, "unenhanced_sommerfeld_coefficient_mJ_per_K2_per_mol_of_atoms": 1.31, "density_g_per_cm3": 6.04, "volume_Å3_per_atom": 21.1, "magnetic_order": "none", "dimensions_of_bonding": 3, "is_polar": false, "nearest_neighbours_Å": {"Cu–Cu": 2.34, "Y–Cu": 2.97, "Y–Se": 2.97}, "neighbours": {"Y": "6 Cu (3 at 2.97 and 3 at 3.04 Å) and 3 Se at 2.97 Å", "Cu": "3 Cu at 2.34 Å and 6 Y (3 at 2.97 and 3 at 3.04 Å)", "Se": "6 Y at 2.97 Å [SeY₆ octahedron, angles 86 to 94°]"}, "shortest_distances_of_other_pairs_Å": {"Y–Y": 3.78}, "lowest_mixture_of_other_formulas": [{"formula": "Y6CuSe5", "space_group": "C2/m", "share_of_atoms": 0.48, "formation_energy_eV_per_atom": -1.765, "structure_is_from": "Alexandria"}, {"formula": "YCu2", "space_group": "Imma", "share_of_atoms": 0.44, "formation_energy_eV_per_atom": -0.244, "structure_is_from": "the Materials Project"}, {"formula": "YCu5", "space_group": "P6/mmm", "share_of_atoms": 0.08, "formation_energy_eV_per_atom": -0.194, "structure_is_from": "the Materials Project"}], "energy_above_that_mixture_meV_per_atom": 18}, "notes_on_the_results": {"notes": ["Through its 3 Se, Y shares edges with 3 Y, and corners with 9 Y (Y–Se–Y 86 to 180°). That count leaves out Cu.", "The relaxed crystal is itself among the listed phases, one from Alexandria.", "No lower state came from starting with parallel or opposed spins. The first, coarse run had moments, which died in the relaxation."]}, "run_times": {"relaxation_and_ground_state": ["The learned potential PET-MAD, first guess at the structure, which DFT may not use (5 atoms): 10 s on 4 vCPUs (Intel Xeon).", "r²SCAN single point, 9 runs: from 8 s (5 atoms, 100 k-points, spin-polarised) to 20 s (10 atoms, 196 k-points, spin-polarised, light settings) on 4 vCPUs (AMD EPYC), summing to 1.9 min.", "r²SCAN single point, 2 runs (10 atoms, 196 k-points, spin-polarised, light settings): 16 to 19 s each on 16 vCPUs (AMD EPYC).", "r²SCAN relaxation (5 atoms, 392 k-points, spin-polarised, 6 steps): 11 s on 16 vCPUs (AMD EPYC).", "r²SCAN single point with band energies (5 atoms, 500 k-points, bands at 213 k-points): 21 s on 4 vCPUs (AMD EPYC).", "Together these used 22 vCPU-minutes."]}}